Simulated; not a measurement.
{"formula": "KTl3U2Te6", "space_group": "C2/m", "property": "effective masses", "method": {"name": "r²SCAN+rVV10 without spin–orbit coupling or phonons, as the bare bands' conductivity masses, averaged over each edge's carriers at 300 K", "program": "The DFT code and BoltzTraP2 26.3.1"}, "notes": ["A carrier's mass is the harmonic mean over directions.", "The distance to the next band is the least at one k-point, among the states within 0.1 eV of the edge.", "The moments are held in their order, which a real crystal may have lost at 300 K. Another order, even of nearly the same energy, can halve or double a heavy mass.", "Values are capped at 50 mₑ. A heavier mass is only rough, and the interpolation's noise can make it far too light.", "In reality an actinide's 5f bands are much changed by spin–orbit coupling and by correlation, which are left out, so the figures for any edge that is made of them are only a rough guide.", "Coordinates of k are in the reciprocal axes of the conventional cell.", "The remaining notes are on the crystal's structure and ground state.", "A partly filled 5f shell has several states in r²SCAN, and a calculation can end in one that is up to 0.1 eV per atom above the lowest, with another gap and another ranking of the magnetic orders.", "The ground state's moments on uranium are the spins alone, without the orbital moments that spin–orbit coupling brings. The real moments on uranium, and their order, may be quite different, or they may vanish.", "The ground state leaves out spin–orbit coupling, which may narrow or close its gap.", "r²SCAN+rVV10 can choose the wrong magnetic order, or give one to a crystal that really has none."], "caution": "Some of these results are doubtful; see the notes after them.", "structure": {"cell": {"a": 20.582, "b": 4.543, "c": 9.655, "beta": 105.3}, "sites": [["K", "2a", 0, 0, 0], ["Tl", "2c", 0, 0, 0.5], ["Tl", "4i", 0.3444, 0, 0.1691], ["U", "4i", 0.3298, 0, 0.6712], ["Te", "4i", 0.1738, 0, 0.5606], ["Te", "4i", 0.1773, 0, 0.1153], ["Te", "4i", 0.4761, 0, 0.7317]], "relaxed_in": "r²SCAN+rVV10", "starting_structure": "a calculated one from the Alexandria database"}, "values": {"electron_mass_mₑ": 5.6, "electron_masses_by_direction_mₑ": {"along b": 3.1, "at 2° from a": 5.0, "at 2° from the normal to the ab plane": "over 50"}, "electron_density_of_states_mass_mₑ": 7.5, "effective_density_of_conduction_states_at_300_K_per_cm3": 5.2e+20, "conduction_bottom_at": "near k = (0.03, 0.44, −0.07)", "distance_to_the_next_conduction_band_of_its_spin_eV": 0.25, "hole_mass_mₑ": 2.2, "hole_masses_by_direction_mₑ": {"along b": 0.9, "at 3° from c": 4.6, "at 3° from the normal to the bc plane": 37}, "hole_density_of_states_mass_mₑ": 3.7, "effective_density_of_valence_states_at_300_K_per_cm3": 1.8e+20, "valence_top_at": "zone-boundary point k = (1, 0, −0.5)", "distance_to_the_next_valence_band_of_its_spin_eV": 0.03}, "ground_state": {"method": "r²SCAN+rVV10", "program": "dft", "energy_above_hull_meV_per_atom": 39, "magnetic_order": "antiferromagnetic"}, "notes_on_the_results": {"notes": ["Electrons, whose edge lies at a point near k = (0.03, 0.44, −0.07): 3.07 mₑ along b, 5.00 at 2° from a and 85 at 2° from the normal to the ab plane, with a harmonic mean of 5.58. Their density-of-states mass, with all bands and valleys, is 7.55 mₑ. At the edge's own wavevector, the next band of its spin lies 0.33 eV higher. Among the states within 0.1 eV of the edge, that vertical distance falls to about 0.25 eV.", "The gap of these bands, 0.45 eV, is well under HSE06's, 1.05, so their edges may be other states than the real ones, or have other shapes.", "The remaining notes are on the crystal's structure and ground state.", "In r²SCAN+rVV10, a gap as narrow as this crystal's is often half the real one, or less."], "on_the_method": {"known_error": "We have no test on magnets or on bands as narrow as its electrons', whose masses depend strongly on the functional, and whose real carriers often hop as small polarons."}}, "run_times": {"this_property": ["r²SCAN+rVV10 single point with band energies, 6 runs (12 atoms, 96 k-points, spin-polarised): from 20 s (bands at 1 k-point) to 97 s (bands at 320 k-points) on 16 vCPUs (AMD EPYC), summing to 6.2 min.", "BoltzTraP2, band interpolation and Boltzmann transport (12 atoms, 12 bands, 528 irreducible k-points): 6 s on 4 vCPUs (AMD EPYC).", "Together these used 1.7 vCPU-hours."]}}